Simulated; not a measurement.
{"series": "(CH3)3CNH2* → CH3C(CH2)(CH3)NH2* + H* on Mo(110)", "what_changes": "the layer that covers the face", "about": "These values are gathered from the members' own records, and the series may have further members that aren't given here. A pair of members is compared in the methods that have both. The methods disagree on it if two put it in opposite orders, each by more than any stated margin, and it's otherwise too close to tell if one is within that margin. Signs are counted likewise. A percentage is null where the mean size is within the margin. Agreement between methods doesn't show that they're right.", "quantities": [{"quantity": "the top above the free molecule, in eV", "methods_and_checks": ["Plane-wave PAW DFT. rev-vdW-DF2 made the structures and vibrations, from starts that learned potentials proposed, and r²SCAN+rVV10, optB88-vdW and RPBE are single points on those structures. optB88-vdW is close kin to rev-vdW-DF2, so their agreement shows little. RPBE has no dispersion, so it binds large fragments too weakly, to the slab and to each other. A star marks what is adsorbed. Energies are electronic, with no zero-point energy unless they say so. PET-MAD ran with D3 dispersion. A covered cell keeps its whole layer, and no barrier to getting through that is counted. Against 15 barriers of small molecules on Ru, Rh, Ir and NiAl, derived from measurements (three are those of functionals that match molecular beams, one of them RPBE), the mean absolute error was 0.41 eV (46% of the mean size) in rev-vdW-DF2, 0.50 (55%) in r²SCAN+rVV10, 0.35 (39%) in optB88-vdW and 0.16 (18%) in RPBE. On average rev-vdW-DF2 put the 7 from the gas 0.56 eV (77%) too low, the 5 splittings on the surface 0.29 eV (31%) too low and the 3 recombinations 0.28 eV (22%) too high. In rev-vdW-DF2, 29 differences between them of over 0.2 eV (0.87 on average) were 58% off, and 86% had the right sign. So rev-vdW-DF2 missed our pass mark (0.2 eV and 25%, with differences under 50% off and 85% right in sign). RPBE met it. Trends between faces are barely tested. No measured case had a halogen, a precursor or a large ligand, or was on Mo or a silicide. That check is of clean faces. Among spectators only two values were checked, water's binding among O on Ru and CO's barrier to burning among O on Rh (with 0.44 of a layer, against the measured 0.5), and the mean absolute error was 0.18 eV (20% of the mean size) in rev-vdW-DF2, 0.33 (37%) in r²SCAN+rVV10, 0.18 (21%) in optB88-vdW and 0.27 (30%) in RPBE. These are too few for a pass."], "members": [{"member": "none", "rev-vdW-DF2": -0.7, "r²SCAN+rVV10": -0.83, "optB88-vdW": -0.68, "RPBE": 0.5}, {"member": "PhMe*, 2 in the cell, or 1.1 a nm² (PhMe is toluene, C7H8)", "note": "Its own record lists doubts.", "rev-vdW-DF2": -0.53, "r²SCAN+rVV10": -0.61, "optB88-vdW": -0.54, "RPBE": 0.79}, {"member": "C6H6*, 3 in the cell, or 1.7 a nm² (C6H6 is benzene, C6H6)", "note": "Its own record lists doubts.", "rev-vdW-DF2": -0.55, "r²SCAN+rVV10": -0.65, "optB88-vdW": -0.57, "RPBE": 0.98}, {"member": "PhEt*, 3 in the cell, or 1.7 a nm² (PhEt is ethylbenzene, C8H10)", "note": "Its own record lists doubts. ", "rev-vdW-DF2": -0.26, "r²SCAN+rVV10": -0.34, "optB88-vdW": -0.29, "RPBE": 1.45}, {"member": "CH2CHCHCH2*, 2 in the cell, or 1.8 a nm²", "note": "Its own record lists doubts. ", "rev-vdW-DF2": -0.54, "r²SCAN+rVV10": -0.66, "optB88-vdW": -0.54, "RPBE": 0.93}, {"member": "(Cp)*, 4 in the cell, or 2.3 a nm² (Cp is cyclopentadienyl, C5H5)", "note": "Its own record lists doubts.", "rev-vdW-DF2": -0.33, "r²SCAN+rVV10": -0.43, "optB88-vdW": -0.34, "RPBE": 1.43}, {"member": "(EtCp)*, 4 in the cell, or 2.3 a nm² (EtCp is ethylcyclopentadienyl, C7H9)", "note": "Its own record lists doubts.", "rev-vdW-DF2": 0.03, "r²SCAN+rVV10": -0.08, "optB88-vdW": -0.03, "RPBE": 1.74}, {"member": "acac*, 4 in the cell, or 2.3 a nm² (acac is acetylacetonate, C5H7O2)", "note": "Its own record lists doubts. ", "rev-vdW-DF2": -0.17, "r²SCAN+rVV10": -0.28, "optB88-vdW": -0.16, "RPBE": 1.76}, {"member": "CH2CHCH2*, 3 in the cell, or 2.7 a nm²", "note": "Its own record lists doubts.", "rev-vdW-DF2": -0.27, "r²SCAN+rVV10": -0.39, "optB88-vdW": -0.33, "RPBE": 1.29}, {"member": "(CH3)3CN*, 5 in the cell, or 2.9 a nm²", "rev-vdW-DF2": 0.37, "r²SCAN+rVV10": 0.23, "optB88-vdW": 0.33, "RPBE": 2.62}, {"member": "N(CH3)2*, 4 in the cell, or 3.6 a nm²", "note": "Its own record lists doubts. ", "rev-vdW-DF2": 0.61, "r²SCAN+rVV10": 0.51, "optB88-vdW": 0.54, "RPBE": 2.6}, {"member": "PF3*, 4 in the cell, or 3.6 a nm²", "note": "Its own record lists doubts.", "rev-vdW-DF2": -1.12, "r²SCAN+rVV10": -1.23, "optB88-vdW": -1.19, "RPBE": 0.55}, {"member": "Br*, 6 in the cell, or 5.3 a nm²", "note": "Its own record lists doubts. ", "rev-vdW-DF2": -0.13, "r²SCAN+rVV10": -0.26, "optB88-vdW": -0.13, "RPBE": 1.57}, {"member": "I*, 6 in the cell, or 5.3 a nm²", "note": "Its own record lists doubts.", "rev-vdW-DF2": 0.21, "r²SCAN+rVV10": 0.06, "optB88-vdW": 0.27, "RPBE": 2.02}, {"member": "Cl*, 9 in the cell, or 8.0 a nm²", "note": "Its own record lists doubts.", "rev-vdW-DF2": 0.97, "r²SCAN+rVV10": 0.91, "optB88-vdW": 1.01, "RPBE": 2.96}, {"member": "CO*, 12 in the cell, or 10.7 a nm²", "note": "Its own record lists doubts.", "rev-vdW-DF2": 0.29, "r²SCAN+rVV10": -0.13, "optB88-vdW": 0.49, "RPBE": 3.21}, {"member": "F*, 12 in the cell, or 10.7 a nm²", "note": "Its own record lists doubts. ", "rev-vdW-DF2": -0.66, "r²SCAN+rVV10": -0.8, "optB88-vdW": -0.61}, {"member": "NH*, 12 in the cell, or 10.7 a nm²", "rev-vdW-DF2": 0.55, "r²SCAN+rVV10": 0.44, "optB88-vdW": 0.55, "RPBE": 2.15}, {"member": "O*, 12 in the cell, or 10.7 a nm²", "note": "Its own record lists doubts. ", "r²SCAN+rVV10": -0.53, "RPBE": 1.02}]}]}